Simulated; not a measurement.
{"formula": "Eu2BN2I", "space_group": "P2_1/m", "property": "relaxed structure and formation energy", "method": {"name": "r²SCAN", "program": "dft", "known_error": "On compounds other than oxides and halides in our tests, it missed measured formation enthalpies by 0.06 eV per atom and volumes by 1.6% on average. Its competing phases and elements may have used one too. Put on one zero, their energies agreed within 0.13 meV per atom in nine of ten, but about one magnetic run in fifty ended in another state."}, "notes": ["A learned potential took the relaxation's first steps, and DFT finished it. No distortion of lower symmetry was looked for, except any that an order of spins or orbitals brings, so the crystal may be unstable against one.", "The values with spin–orbit coupling rest on a further run, with no atom moved and the spins started along c. All the others leave it out.", "The hull is built from a list of measured and predicted phases of these elements, in the same method. Most of those were relaxed by a learned potential and then loosely by DFT, which in a few left the potential's cell as it was.", "A label such as Eu1 counts that element's sites, in the structure's order.", "Our list of phases has no other structure of this formula, so none was compared.", "r²SCAN can make the volume of a compound of divalent Eu 5% too small.", "Its two gaps alone don't show whether spin–orbit coupling has inverted the bands.", "With spin–orbit coupling a gap in r²SCAN is usually too narrow, unless the bands are inverted, so it needn't be nearer the real one than the gap without.", "r²SCAN can choose the wrong magnetic order, or give one to a crystal that really has none."], "structure": {"cell": {"a": 10.22, "b": 4.117, "c": 13.045, "beta": 91.71}, "sites": [["Eu", "2e", 0.0782, 0.25, 0.4029], ["Eu", "2e", 0.1953, 0.25, 0.8858], ["Eu", "2e", 0.6015, 0.25, 0.3258], ["Eu", "2e", 0.6551, 0.25, 0.8659], ["B", "2e", 0.1619, 0.25, 0.648], ["B", "2e", 0.5801, 0.25, 0.102], ["N", "2e", 0.0524, 0.25, 0.5892], ["N", "2e", 0.2712, 0.25, 0.7081], ["N", "2e", 0.4743, 0.25, 0.1604], ["N", "2e", 0.6927, 0.25, 0.0516], ["I", "2e", 0.076, 0.25, 0.1417], ["I", "2e", 0.6527, 0.25, 0.5951]], "relaxed_in": "r²SCAN", "before_relaxation": {"source": "a calculated one from the Materials Project", "space_group": "P2_1/m", "cell": {"a": 10.311, "b": 4.134, "c": 13.127, "beta": 92.15}, "sites": [["Eu", "2e", 0.0781, 0.25, 0.4042], ["Eu", "2e", 0.1959, 0.25, 0.8835], ["Eu", "2e", 0.6023, 0.25, 0.3264], ["Eu", "2e", 0.6525, 0.25, 0.869], ["B", "2e", 0.1607, 0.25, 0.6484], ["B", "2e", 0.5809, 0.25, 0.1045], ["N", "2e", 0.0505, 0.25, 0.5904], ["N", "2e", 0.2709, 0.25, 0.7075], ["N", "2e", 0.4752, 0.25, 0.1621], ["N", "2e", 0.6926, 0.25, 0.0543], ["I", "2e", 0.0782, 0.25, 0.1418], ["I", "2e", 0.6533, 0.25, 0.5958]]}}, "values": {"formation_energy_eV_per_atom": -1.476, "energy_above_hull_meV_per_atom": 0, "cohesive_energy_eV_per_atom": 5.04, "band_gap_eV": 0.37, "gap_is_direct": false, "least_direct_gap_eV": 0.42, "density_g_per_cm3": 5.69, "volume_Å3_per_atom": 22.86, "magnetic_order": "ferromagnetic", "kind_of_order_is_decided_in_this_method": true, "net_moment_μB_per_formula_unit": 14.0, "formation_energy_with_spin_orbit_eV_per_atom": -1.47, "band_gap_with_spin_orbit_eV": 0.17, "dimensions_of_bonding": 3, "is_polar": false, "nearest_neighbours_Å": {"B–N": 1.34, "Eu–N": 2.44, "Eu–I": 3.41}, "neighbours": {"Eu1, Eu2 and Eu4": "3 N at 2.44 to 2.48 Å, 3 B at 3.08 to 3.29 Å and 3 I at 3.41 to 3.59 Å", "Eu3": "3 N at 2.48 Å, 3 B (1 at 2.92 and 2 at 3.19 Å) and 3 I (2 at 3.49 and 1 at 3.54 Å)", "B1 and B2": "2 N at 1.34 to 1.35 Å (175 to 179° apart)", "N1, N2, N3 and N4": "1 B at 1.34 to 1.35 Å and 3 Eu at 2.44 to 2.48 Å", "I1 and I2": "6 Eu at 3.41 to 3.59 Å"}, "shortest_distances_of_other_pairs_Å": {"Eu–Eu": 3.67}, "lowest_mixture_of_other_formulas": [{"formula": "Eu3B2N4", "space_group": "P2_12_12_1", "share_of_atoms": 0.5, "formation_energy_eV_per_atom": -1.291, "structure_is_by_analogy": true}, {"formula": "Eu3BN2I3", "space_group": "R32", "share_of_atoms": 0.5, "formation_energy_eV_per_atom": -1.622, "structure_is_by_analogy": true}], "energy_above_that_mixture_meV_per_atom": -19}, "measured": ["Measured on Eu2(BN2)I (monoclinic): density 5.57 g/cm³ (X-ray density from lattice parameters)."], "notes_on_the_results": {"notes": ["Through their 3 N and 3 I, Eu1 to Eu3 each share edges with 7 Eu, and corners with 7 Eu (Eu–I/N–Eu 95 to 172°). Through its 3 N and 3 I, Eu4 shares edges with 9 Eu, and corners with 3 Eu (Eu–I–Eu 172°). That count leaves out B.", "The formation energy is relative to distorted bcc Eu (antiferromagnetic in r²SCAN), α-rhombohedral B, N₂ molecules and solid I₂.", "The relaxed crystal is itself among the listed phases, one from the Materials Project, and the Materials Project or the COD lists a sample in its space group.", "The band gap is indirect, from a point near k = (0.04, 0.28, 0.17) to Γ. Both edges of the gap belong to the majority spin. The least direct gap within one spin lies at Γ. r²SCAN puts europium's filled 4f states too high, so the real gap may be much wider than r²SCAN's. Here k is in the reciprocal axes of the conventional cell."]}, "run_times": {"relaxation_and_ground_state": ["The learned potential PET-OMat, first guess at the structure, which DFT may not use (24 atoms): 9 s on 4 vCPUs (Intel Xeon).", "r²SCAN single point, 65 runs (spin-polarised): from 12 s (24 atoms, 36 k-points, light settings) to 1.7 min (48 atoms, 40 k-points) on 16 vCPUs (AMD EPYC), summing to 30 min.", "r²SCAN relaxation (24 atoms, 36 k-points, spin-polarised, 5 steps): 41 s on 16 vCPUs (AMD EPYC).", "r²SCAN single point with band energies, 3 runs (24 atoms, spin-polarised): from 32 s (30 k-points, bands at 17 k-points) to 97 s (80 k-points, bands at 99 k-points) on 16 vCPUs (AMD EPYC), summing to 3.0 min.", "r²SCAN+SOC single point with band energies, 2 runs (24 atoms, 30 k-points): 12 min (bands at 17 k-points) and 64 min (with a search for the band edges over many further k-points) on 16 vCPUs (AMD EPYC).", "Together these used 29 vCPU-hours."]}}